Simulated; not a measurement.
{"formula": "ZnMnO3", "space_group": "C2/m", "property": "refractive index and optical absorption", "method": {"name": "r²SCAN+U by independent particles, moved to HSE06's gap, without excitons, local fields, phonons or spin–orbit coupling", "program": "dft", "known_error": "We have no test on magnets, and in our tests on 54 other crystals with direct gaps over 1.2 eV, it missed the refractive index measured below the gap by 3% on average."}, "notes": ["In a magnet one shift for all transitions is crude, and those within an ion's own shell, which colour many such crystals, are missing.", "The onsets share the error of HSE06's gap. In our tests on 44 magnetic insulators of 3d metals, HSE06 missed the measured gap, mostly an edge of absorption, by 0.7 eV on average, and was usually too wide.", "The remaining notes are on the crystal's structure and ground state.", "In our tests on oxides, the gap in r²SCAN with a U missed measured ones by 0.5 eV on average, and was about as often too wide as too narrow.", "r²SCAN+U can choose the wrong magnetic order, or give one to a crystal that really has none."], "values": {"refractive_index_at_long_wavelengths": 2.41, "electronic_permittivity": 5.79, "refractive_index_at_589_nm": 2.55, "refractive_index_at_589_nm_by_polarisation": {"at 27° from c": 2.49, "along b": 2.55, "at 12° from a": 2.61}, "birefringence_at_long_wavelengths": 0.079, "birefringence_at_589_nm": 0.114, "abbe_number": 13, "onset_of_direct_absorption_at_1_per_μm_eV": 3.54, "onset_above_band_gap_eV": 0.35, "onset_of_direct_absorption_at_10_per_μm_eV": 3.7, "direct_absorption_at_589_nm_per_μm": 0, "efficiency_of_an_ideal_solar_cell_0.5_μm_thick_by_direct_absorption_percent": 1.0}, "structure": {"cell": {"a": 4.831, "b": 8.931, "c": 4.918, "beta": 105.41}, "sites": [["Zn", "4g", 0, 0.1464, 0], ["Mn", "4h", 0, 0.3407, 0.5], ["O", "4i", 0.29, 0, 0.2765], ["O", "8j", 0.2439, 0.196, 0.7292]], "relaxed_in": "r²SCAN+U (U = 1.7 eV on Mn)", "starting_structure": "a calculated one from the Alexandria database"}, "ground_state": {"method": "r²SCAN+U", "program": "dft", "energy_above_hull_meV_per_atom": 97, "magnetic_order": "antiferromagnetic"}, "notes_on_the_results": {"notes": ["Every transition is moved up by 1.22 eV, which makes the least direct gap 3.46 eV, as in HSE06. The band gap in HSE06 is 3.18 eV, and without phonons nothing is absorbed between the two.", "The transition across r²SCAN+U's least direct gap is forbidden or nearly so: its Kane energy 2|p|²/m is under 0.01 eV. The first transition at that point whose mean Kane energy is 1 eV or more lies 1.35 eV higher.", "The polarisations' onsets lie close together: their spread, from where one reaches 1 per μm to where all do, is 0.05 eV.", "Up to 10 eV, the mean ε₂, smoothed by 0.1 eV, has peaks of 9.0 at 4.4 eV, 9.2 at 5.1 eV and 8.0 at 6.3 eV.", "Sunlight (AM1.5G) offers 1.1 mA/cm² above the band gap of 3.18 eV, of which a film 500 nm thick on a mirror, with no reflection at its front, absorbs 0.4 by direct transitions. With only the radiative loss of a perfect absorber with that gap, a film's efficiency would be 1.0%.", "The remaining notes are on the crystal's structure and ground state.", "Another structure of this formula, one from the Materials Project in space group R-3, lies 90 meV per atom below the crystal."]}, "run_times": {"this_property": ["HSE06 single point with band energies (20 atoms, 45 k-points, bands at 9 k-points, spin-polarised): 55 s on 16 vCPUs (Intel Xeon).", "r²SCAN+U single point with independent-particle optics (20 atoms, 256 k-points, 160 bands, k·p interpolation between the k-points, spin-polarised): 96 s on 16 vCPUs (Intel Xeon).", "r²SCAN+U single point with independent-particle optics (20 atoms, 256 k-points, 1 k-point for the optics, 47 empty bands, spin-polarised): 28 s on 16 vCPUs (Intel Xeon).", "Together these used 48 vCPU-minutes."]}}